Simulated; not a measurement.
{"material": "amorphous Sn₁₅Te₈₅", "nominal_atomic_percent": {"Sn": 15.0, "Te": 85.0}, "how_its_cells_were_made": "A learned potential (a NEP) cooled 6 melts of about 100 atoms (starting temperature 1200 K) at 0.7 K/ps, under 0.3 GPa, and another, PET-MAD, annealed them. VASP, in r²SCAN+rVV10 without spin, then relaxed each glass's atoms and volume at 0 K. The melts were cooled under a load, which was chosen to bring six trial glasses near their measured densities. So fast a quench leaves more disorder than a real glass has, and the composition may really crystallise or unmix.", "cell": "Number 4 of 6. One cell's values scatter about the glass's.", "atoms_in_the_cell": {"Sn": 15, "Te": 85}, "structure": {"method": "A learned potential's quench, last relaxed in r²SCAN+rVV10 by our DFT code.", "cubic_cell_side_angstrom": 15.149, "positions_angstrom": {"Sn": [[6.62, 1.22, 14.72], [13.74, 0.56, 7.24], [13.37, 8.46, 13.76], [5.24, 13.79, 3.32], [0.09, 13.54, 1.15], [6.0, 11.57, 6.76], [5.85, 11.11, 11.86], [2.33, 6.05, 8.11], [2.25, 12.43, 5.27], [2.4, 13.0, 11.27], [10.32, 8.8, 10.53], [4.08, 5.44, 1.59], [13.13, 5.73, 6.37], [7.72, 10.34, 14.44], [9.19, 13.94, 1.9]], "Te": [[9.72, 3.8, 8.15], [6.37, 7.1, 1.51], [4.04, 3.69, 14.54], [11.93, 5.98, 11.56], [11.14, 1.24, 5.77], [0.23, 10.4, 1.94], [8.15, 4.05, 13.25], [7.32, 8.41, 6.86], [3.7, 4.03, 4.04], [12.48, 10.12, 8.55], [12.4, 4.39, 13.92], [1.44, 2.82, 6.29], [12.58, 9.82, 4.83], [14.71, 5.61, 15.09], [5.02, 9.32, 0.35], [12.68, 10.15, 1.26], [4.11, 8.75, 11.38], [0.09, 5.76, 4.12], [8.4, 13.61, 6.02], [10.51, 15.04, 12.92], [13.39, 13.11, 5.35], [3.18, 0.74, 3.02], [7.02, 7.33, 9.55], [3.63, 9.78, 5.82], [7.68, 0.47, 3.9], [14.91, 7.69, 7.62], [7.85, 2.33, 11.03], [8.9, 8.07, 13.08], [12.79, 6.42, 2.31], [6.52, 6.28, 12.46], [3.25, 11.66, 2.73], [3.47, 6.62, 5.05], [9.56, 12.91, 9.7], [6.18, 2.02, 6.43], [2.74, 0.2, 0.32], [0.49, 14.53, 4.14], [10.39, 6.53, 0.6], [1.3, 1.9, 10.23], [13.89, 1.15, 0.56], [10.86, 6.29, 8.23], [4.4, 4.44, 11.35], [6.31, 6.28, 5.51], [9.66, 1.29, 15.14], [14.99, 12.88, 13.19], [2.88, 0.61, 12.1], [8.54, 4.46, 1.89], [14.31, 7.47, 11.05], [0.71, 14.02, 8.9], [11.79, 2.95, 9.99], [0.05, 9.03, 4.95], [11.84, 3.5, 4.29], [14.29, 3.46, 8.03], [13.4, 11.76, 10.7], [1.86, 7.14, 1.49], [6.47, 13.54, 0.6], [11.19, 7.44, 4.57], [1.38, 9.9, 11.02], [3.12, 7.7, 13.98], [11.98, 0.22, 9.59], [11.77, 14.64, 3.5], [4.82, 12.64, 9.65], [4.33, 14.05, 6.2], [0.76, 10.24, 13.83], [3.93, 12.43, 13.68], [1.82, 5.82, 11.31], [7.81, 0.39, 8.02], [10.69, 11.9, 7.26], [14.97, 2.98, 3.91], [12.2, 12.91, 0.89], [8.09, 10.51, 9.66], [6.2, 0.22, 11.66], [3.17, 8.91, 8.43], [6.51, 11.09, 3.7], [9.18, 4.58, 4.58], [6.3, 2.4, 2.23], [9.28, 11.47, 3.65], [11.58, 10.6, 12.53], [13.58, 0.68, 12.98], [4.02, 2.28, 8.23], [14.5, 3.17, 12.01], [5.38, 4.93, 8.73], [0.34, 11.74, 7.33], [8.17, 13.42, 12.52], [1.38, 2.7, 0.11], [9.39, 9.13, 1.56]]}}, "density": {"method": "The volume that VASP's r²SCAN+rVV10 gave after the learned potential's quench.", "known_error": "It was about 4% under the measured density in 32 chalcogenide glasses and films.", "g_per_cm3": 6.03}, "thermal_conductivity": {"method": "Calculated by the harmonic theory of Allen and Feldman, in r²SCAN+rVV10 without spin, by our plane-wave PAW DFT code. That relaxed the cell's atoms again at its volume, to 0.003 eV/Å, and found its force constants by perturbation theory, at 300 eV and Γ. They were interpolated to 4×4×4 wavevectors. The long-ranged forces of the Born charges are left out in this cell, where the filled and empty levels at that k-point, which may be a defect's, lie within 0.5 eV, and the levels there are smeared by 0.05 eV. A mode's diffusivity sums its couplings to the others by the heat flux, and we gave that sum's delta function a Gaussian's standard deviation of 0.26 meV, which is four spacings of the lower half of the modes. The modes have Bose–Einstein statistics, and the structure is frozen at every temperature. Anharmonicity, the long free paths of sound waves, any electrons' heat and a film's interfaces are left out.", "known_error": "It usually reads low, and it failed its check on changes. For about 35 chalcogenide glasses and films at room temperature, it gave a median of about 0.75 of the measured value, and 0.6 to 1.15 for eight in ten. Most bulk selenides read about 0.7, as did Ge₂Sb₂Te₅, the best-measured film, while one laboratory's films and two Te-rich glasses mostly read high. It followed the changes among bulk Ge–Ga–Se glasses, but among like tellurides it did worse than assuming none. Other temperatures are unchecked, and many such glasses soften or crystallise below 600 K.", "cautions": ["Some of these results are doubtful; see the notes after them."], "at_300_k_w_per_m_k": 0.177, "along_x_y_and_z_at_300_k_w_per_m_k": [0.183, 0.17, 0.179], "by_temperature_w_per_m_k": {"100 K": 0.167, "150 K": 0.173, "200 K": 0.176, "250 K": 0.177, "300 K": 0.177, "400 K": 0.178, "500 K": 0.178, "600 K": 0.178}, "notes_on_the_results": {"cautions": ["In this cell, some interpolated modes away from Γ are imaginary, and are left out."]}}, "run_times": ["r²SCAN+rVV10 relaxation, perturbation theory and Allen–Feldman sums in our DFT code (100 atoms): 3,141 s on 16 vCPUs (AMD EPYC)."]}